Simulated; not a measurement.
{"formula": "Y4As3Te", "space_group": "Pmmm", "property": "electric field gradients and quadrupole couplings", "method": {"name": "r²SCAN+rVV10", "program": "dft", "known_error": "In our tests on 74 crystals, 83 quadrupole couplings of various elements lay typically 10% from the measured ones, and within 25% four times in five, though small ones can be far off."}, "notes": ["The gradients are for atoms at rest. Vzz is the tensor's principal value of largest size. A coupling is the size of eQVzz/h, for the isotope's tabulated quadrupole moment Q (Stone, IAEA, INDC(NDS)-0833, 2021). A site's number counts its element's sites in the structure's order.", "Spin–orbit coupling is left out, which can move the gradients at and beside Te. In our tests it moved some heavy elements' by next to nothing, and Bi's in Bi₂Se₃ by over half."], "caution": "Some of these results are doubtful; see the notes after them.", "structure": {"cell": {"a": 4.146, "b": 5.897, "c": 8.353}, "sites": [["Y", "1a", 0, 0, 0], ["Y", "1c", 0, 0, 0.5], ["Y", "2t", 0.5, 0.5, 0.2293], ["As", "1e", 0, 0.5, 0], ["As", "2s", 0.5, 0, 0.2508], ["Te", "1g", 0, 0.5, 0.5]], "relaxed_in": "r²SCAN+rVV10", "starting_structure": "a calculated one from the Alexandria database"}, "values": {"sites": {"Y1": {"Vzz_1e21_V_per_m2": 0.79, "asymmetry": 0.21}, "Y2": {"Vzz_1e21_V_per_m2": 2.43, "asymmetry": 0.09}, "Y3": {"Vzz_1e21_V_per_m2": -0.91, "asymmetry": 0.52}, "As1": {"Vzz_1e21_V_per_m2": 2.84, "asymmetry": 0.19, "Vzz_axis": "along b (towards a neighbouring Y)", "isotope": "75As", "quadrupole_coupling_size_MHz": 21.3, "highest_NQR_line_MHz": 10.7}, "As2": {"Vzz_1e21_V_per_m2": 1.17, "asymmetry": 0.22, "Vzz_axis": "along b (towards a neighbouring Y)", "isotope": "75As", "quadrupole_coupling_size_MHz": 8.77, "highest_NQR_line_MHz": 4.42}, "Te": {"Vzz_1e21_V_per_m2": -4.82, "asymmetry": 0.19}}}, "ground_state": {"method": "r²SCAN+rVV10", "program": "dft", "energy_above_hull_meV_per_atom": 31, "magnetic_order": "none"}, "notes_on_the_results": {"notes": ["By Löwdin's projections, As1's p orbital along the axis of Vzz holds 1.35 electrons, and the two across it 1.36 each on average; As2's p orbital along the axis of Vzz holds 1.36 electrons, and the two across it 1.37 each on average. These counts move charge from anions to cations, so they compare only between sites with like neighbours, and to about 0.03 electron. In our tests an imbalance of under 0.2 electron followed the gradient poorly.", "At Y1, Y2, Y3 and Te, a coarser mesh of k-points may change the gradient by up to a quarter, or by 0.04 × 10²¹ V/m² where it is small.", "The remaining notes are on the crystal's structure and ground state.", "The crystal lies 31 meV per atom above another structure of this formula, one built by analogy with a form of Y₄P₃Te, in space group P6_3/mmc."]}, "run_times": {"this_property": ["r²SCAN+rVV10 single point with electric field gradients, 2 runs (8 atoms): 17 s (936 k-points) and 19 s (1,960 k-points) on 16 vCPUs.", "r²SCAN+rVV10 single point (8 atoms, 420 k-points): 32 s on 4 vCPUs (AMD EPYC).", "Together these used 12 vCPU-minutes."]}}